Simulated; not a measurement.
{"formula": "BaRhPdAs2", "space_group": "I-4m2", "property": "orbital make-up of the electronic states", "method": {"name": "r²SCAN, with Löwdin's projections of the states", "program": "our DFT code", "known_error": "In our tests on 61 crystals, our DFT code and VASP agreed within 0.05 eV on a centre and 1 point on a share nine times in ten, but another choice of orbitals often changes a share by 10 to 60% of itself, and typically moves a centre by 0.1 eV, or by 0.3 for an early metal's d and 0.7 for a metal's p."}, "notes": ["Our DFT code projects the states on free atoms' orbitals, made orthogonal by Löwdin's method, and our own script averages over energy, so counts and shares are approximate.", "A shell's centre is the mean energy of the middle 80% of its filled states, over all its element's atoms, and its marks are the means around their 10% and 90% points. Its count includes its share of the bonds, so a formally empty shell has one too.", "Energies are from the Fermi level, and states are counted down to −12 eV, or −17 for Ba 5p, As 4s and As 4p. A shell may have gaps between its marks, so its centre is a mean and needn't be a level. Weight in a distant band can pull a mark far out, and the centre too.", "Densities of states are of both spins, and are converged to about 5%, except beside narrow peaks and in dips. Those at the Fermi level are averaged over about 0.1 eV, so beside a steep edge they take in its tail.", "The rest of the states lies in shells that aren't named, such as most elements' outer s, or in no orbital, as between the atoms. Most metals' empty p shells aren't projected on, so their neighbours' counts and shares take in part of that weight.", "The empty d shell of Ba is projected on for the shares, and not for the counts.", "The d shell of Ba is wide enough to take in part of the neighbours' states, so its weight at the Fermi level can be too high.", "These states are calculated without spin–orbit coupling, which would split Ba 5p."], "values": {"filled_shells": {"Ba 5p": {"electrons_per_atom": 6.0, "centre_eV": -14.03, "lower_mark_eV": -14.3, "upper_mark_eV": -13.3}, "Rh 4d": {"electrons_per_atom": 8.4, "centre_eV": -2.8, "lower_mark_eV": -5.0, "upper_mark_eV": -0.8}, "Pd 4d": {"electrons_per_atom": 9.3, "centre_eV": -3.79, "lower_mark_eV": -5.4, "upper_mark_eV": -1.8}, "As 4s": {"electrons_per_atom": 1.7, "centre_eV": -11.63, "lower_mark_eV": -12.5, "upper_mark_eV": -6.8}, "As 4p": {"electrons_per_atom": 3.8, "centre_eV": -3.79, "lower_mark_eV": -5.6, "upper_mark_eV": -0.7}}, "states_at_the_fermi_level_per_eV_per_atom": 0.75, "mean_states_per_eV_per_atom_in_ranges_from_the_fermi_level": {"−1.5 to 0 eV": 0.5, "−0.3 to 0 eV": 0.81, "0 to 0.3 eV": 0.74, "0 to 1.5 eV": 0.56}, "shares_at_the_fermi_level_percent": {"As 4p": 32, "Rh 4d": 30, "Ba 5d": 16, "Pd 4d": 14, "As 4s": 2, "the rest": 6}, "states_at_the_fermi_level_per_eV_per_atom_of_its_element": {"Ba 5d": 0.61, "Rh 4d": 1.13, "Pd 4d": 0.52, "As 4s": 0.033, "As 4p": 0.61}}, "structure": {"cell": {"a": 4.267, "c": 12.208}, "sites": [["Ba", "2a", 0, 0, 0], ["Rh", "2c", 0, 0.5, 0.25], ["Pd", "2d", 0, 0.5, 0.75], ["As", "4e", 0, 0, 0.3528]], "relaxed_in": "r²SCAN", "starting_structure": "a calculated one from the Alexandria database"}, "ground_state": {"method": "r²SCAN", "program": "our DFT code", "energy_above_hull_meV_per_atom": 61, "magnetic_order": "none"}, "notes_on_the_results": {"notes": ["Within 1.5 eV of the Fermi level the density of states, per eV and atom and averaged over about 0.1 eV, is highest (0.88) at −0.35 eV. It stays above half of that from −0.62 to +0.72 eV. Within 1.5 eV of the Fermi level it is lowest (0.23) at −1.05 eV."]}, "run_times": {"this_property": ["Our DFT code, r²SCAN single point with density of states, 2 runs (5 atoms, 9×9×9 k-mesh, 16×16×16 k-mesh for the density of states): 65 to 85 s each on 4 vCPUs (AMD EPYC).", "Of these, the runs added for the analysis of the shells (methods run: r²SCAN) used 4.3 vCPU-minutes.", "Of these, the runs added for the analysis of the Fermi level (methods run: r²SCAN) used 5.7 vCPU-minutes.", "A calculation may also rest on runs that weren't added for it."]}}